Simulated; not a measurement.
{"material": "amorphous Sn₆₈Ga₁₄Al₉In₉ oxide", "nominal_atomic_percent": {"Al": 3.17, "Ga": 4.93, "In": 3.17, "O": 64.79, "Sn": 23.94}, "how_its_cells_were_made": "The learned potential PET-MAD-S 1.6 cooled 6 melts of about 100 atoms (starting temperature 3200 to 3800 K) at 70 to 85 K/ps, with its pressure corrected to DFT's, to 45% of their starting temperature, and then to 300 K in a few ps. VASP, in r²SCAN+rVV10 without spin, then relaxed each glass's atoms and volume at 0 K. Springs kept the hot anions from pairing. So fast a quench leaves more disorder than a real glass has, and the composition may really crystallise or unmix.", "cell": "Number 4 of 6. One cell's values scatter about the glass's.", "atoms_in_the_cell": {"Al": 4, "Ga": 5, "In": 3, "O": 66, "Sn": 24}, "structure": {"method": "A learned potential's quench, last relaxed in r²SCAN+rVV10 by our DFT code.", "cubic_cell_side_angstrom": 10.708, "positions_angstrom": {"Al": [[9.01, 5.26, 5.46], [7.04, 3.78, 6.52], [9.85, 7.51, 7.42], [4.05, 0.09, 8.24]], "Ga": [[2.4, 5.94, 9.93], [5.15, 1.45, 5.37], [9.11, 4.51, 2.45], [8.35, 10.22, 5.87], [7.22, 7.25, 5.55]], "In": [[4.21, 6.45, 7.59], [7.2, 1.47, 8.94], [9.62, 8.16, 3.16]], "O": [[5.25, 2.56, 1.7], [3.49, 7.26, 2.92], [2.41, 4.36, 9.03], [0.01, 2.71, 8.37], [2.46, 5.44, 1.0], [10.31, 3.43, 1.41], [5.62, 7.11, 4.63], [7.71, 10.58, 7.58], [0.99, 7.17, 10.01], [8.43, 8.29, 6.71], [7.59, 9.65, 10.17], [3.79, 8.89, 0.8], [6.53, 7.21, 9.77], [8.28, 9.99, 2.47], [5.25, 9.44, 8.93], [8.95, 1.22, 10.07], [4.49, 4.56, 3.43], [0.47, 8.38, 6.71], [6.13, 2.79, 7.64], [0.96, 1.97, 10.54], [5.74, 10.58, 1.13], [3.09, 1.78, 7.94], [1.98, 5.47, 4.37], [6.13, 1.01, 3.83], [1.19, 3.55, 6.08], [5.26, 5.42, 1.0], [3.62, 2.9, 10.57], [2.28, 10.21, 7.56], [9.51, 8.33, 1.04], [4.58, 9.62, 3.71], [4.88, 10.7, 6.54], [5.2, 5.01, 8.97], [8.83, 3.61, 6.56], [9.68, 4.2, 4.23], [3.45, 7.36, 9.4], [10.46, 0.37, 1.71], [8.56, 1.29, 5.16], [0.29, 1.7, 3.86], [5.9, 7.78, 7.01], [7.18, 4.88, 2.98], [1.93, 6.12, 7.4], [7.37, 5.5, 6.24], [2.99, 10.71, 9.84], [3.49, 1.99, 4.95], [0.41, 9.99, 9.69], [2.27, 9.89, 4.46], [2.31, 3.3, 2.68], [0.11, 0.89, 6.77], [0.8, 7.66, 3.98], [2.76, 0.59, 1.85], [5.19, 1.25, 9.38], [3.34, 7.79, 6.12], [7.76, 3.52, 9.8], [10.43, 6.08, 2.02], [9.86, 9.83, 4.66], [8.68, 6.81, 4.45], [10.37, 4.97, 9.55], [1.44, 8.49, 1.56], [9.13, 7.54, 9.0], [8.25, 2.41, 2.5], [8.33, 5.56, 0.72], [6.93, 9.33, 4.92], [6.16, 3.09, 5.16], [6.29, 8.02, 1.97], [10.22, 5.93, 6.64], [4.02, 4.48, 6.63]], "Sn": [[4.86, 8.9, 5.55], [5.46, 6.32, 2.85], [1.66, 6.48, 2.53], [9.82, 3.08, 10.2], [4.21, 3.31, 8.48], [9.25, 0.83, 3.29], [5.66, 8.75, 0.12], [9.86, 6.64, 10.7], [2.9, 9.34, 2.66], [10.22, 2.53, 5.58], [4.26, 1.08, 0.51], [3.81, 4.0, 1.53], [1.04, 10.13, 5.88], [6.49, 2.97, 3.2], [1.55, 6.96, 5.68], [0.77, 4.53, 7.82], [2.13, 8.86, 10.27], [1.3, 1.02, 8.72], [9.44, 10.14, 0.19], [6.72, 5.23, 10.28], [1.1, 1.93, 1.88], [3.03, 3.86, 4.91], [7.2, 8.72, 8.38], [6.37, 9.92, 2.95]]}}, "density": {"method": "The volume that VASP's r²SCAN+rVV10 gave after the learned potential's quench.", "known_error": "It was 4% from the measured density (root mean square) in 45 oxide glasses and dense films.", "g_per_cm3": 6.36}, "thermal_conductivity": {"method": "Calculated by the harmonic theory of Allen and Feldman, in r²SCAN+rVV10 without spin, by our plane-wave PAW DFT code. That relaxed the cell's atoms again at its volume, to 0.003 eV/Å, and found its force constants by perturbation theory, at 500 eV and Γ. They were interpolated to 4×4×4 wavevectors, with the long-ranged forces of the Born charges. A mode's diffusivity sums its couplings to the others by the heat flux, and we gave that sum's delta function a Gaussian's standard deviation of 1.1 meV, which is four spacings of the lower half of the modes. The modes have Bose–Einstein statistics, and the structure is frozen at every temperature. Anharmonicity, the long free paths of sound waves, any electrons' heat and a film's interfaces are left out.", "known_error": "It usually reads low, and it failed its check on films. For about 55 bulk oxide glasses at room temperature, it gave a median 0.8 of the measured value, and 0.65 to 1.1 for eight in ten. About a quarter of those were measured as diffusivities, which we multiplied by our own heat capacities. For 19 oxide and nitride films the median was 0.8 too, but that range was 0.5 to 1.6, and it predicted the changes between one laboratory's films no better than assuming none. In–Zn and In–Ga–Zn oxides read 0.45 to 0.75, and no oxide of Hf or Zr could be checked. Other temperatures are nearly unchecked, and the cold values can be much lower still, as Si₃N₄'s was at 100 K.", "at_300_k_w_per_m_k": 0.891, "along_x_y_and_z_at_300_k_w_per_m_k": [0.864, 0.944, 0.864], "by_temperature_w_per_m_k": {"100 K": 0.446, "150 K": 0.619, "200 K": 0.742, "250 K": 0.829, "300 K": 0.891, "400 K": 0.966, "500 K": 1.01, "600 K": 1.03}}, "dielectric_response": {"method": "Perturbation theory in r²SCAN+rVV10 by our DFT code, on a shifted 2×2×2 mesh, with the ions' part from the harmonic modes at Γ. One soft mode can dominate that part in a cell.", "known_error": "These weren't themselves checked against measurements. In 356 oxide cells both constants were a median 2% above those of a method in VASP, whose static constant erred by about 25% against measured oxides. That one was 1.6 to 1.8 times too high for five of nine films with much La or Zr, and only 0.4 to 0.6 of the four highest measured constants, those of Nb₂O₅, SrTa₂O₆, LaLuO₃ and a bismuth borate.", "electronic_dielectric_constant": 4.22, "static_dielectric_constant": 15.5, "mean_born_charges_e": {"Al": 2.95, "Ga": 3.12, "In": 3.49, "O": -2.08, "Sn": 4.15}}, "run_times": ["r²SCAN+rVV10 relaxation, perturbation theory with a field and Allen–Feldman sums in our DFT code (102 atoms): 598 s on 16 vCPUs (AMD EPYC)."]}